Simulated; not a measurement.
{"title": "Diffusion of Pd through IrAl, by Al vacancies", "series": ["Guests in IrAl, on the Al site", "Pd in intermetallic compounds, on a host atom's site"], "method": "Plane-wave PAW DFT in our DFT code, in a neutral periodic cell of the ideal crystal, of fixed size, at 0 K, with no zero-point energy or spin–orbit coupling. The learned potential PET-OMat-S 1.0 proposed starting structures, and gives none of the values. r²SCAN relaxed them with quicker settings: a 2×2×2 k-mesh, a smearing of 0.2 eV, coarser grids, larger cores for a host's late metals, and plane waves that fade out around 390 eV. r²SCAN's energies are single points at those structures, on a 5×5×5 mesh (interpolated from a coarser one) with that cutoff at 570 eV and a search for lower electronic and magnetic states, and are extrapolated from a smearing of 0.1 eV to none. PBEsol, RPBE and optB86b-vdW gave single points on the coarse mesh, with spin only where r²SCAN has moments and with those structures stretched to each one's own lattice, and take r²SCAN's correction for the mesh.", "search": "The potential found 14 forms and tried 49 paths between them. r²SCAN then made 13 relaxations, screened the saddles that could matter by single points, and made 3 climbing-image elastic bands, from bent starts. No saddle's vibrations were calculated. The search allows one vacancy, within 5.4 Å of the guest, and at most one host atom on a wrong site, so it leaves out clusters of vacancies. This is diffusion through the perfect lattice, while in a real film grain boundaries are often much faster.", "definitions": "The migration barrier is the highest saddle of the lowest path found on which the guest can travel without end, over the defect's lowest form. The pair has to travel as a whole, so the vacancy must also get round the guest, or leave it and come back. A binding energy is positive where the two attract. The activation energies are the highest saddle over the lone guest on its site, with and without the cost of making the vacancy, and hold at low temperature while few guests are paired. But where a vacancy costs less than the binding energy, most guests on these sites are paired in equilibrium, so the one with equilibrium vacancies counts from the pair, and equals the migration barrier. Clusters aren't allowed for. A guest that prefers another sort of site has to pay that difference too. A removed host atom joins its own pure element (face-centred cubic Ir; face-centred cubic Al), so energies for different sites aren't for one equilibrium. A relaxation volume is by how much the defect would swell a free crystal, and directions are on the conventional cell's three axes.", "known_errors": "Against measurements, the main method's activation energies with equilibrium vacancies, taken at a pure element's chemical potential or midway between the two and not at these records' narrower limits, were 51% off on average (2.25 eV, and at worst 101% too high, for Mo in MoSi₂) for 10 cases in TiC, ZrC, NbC, NiAl, MoSi₂, TiSi₂, CoSi₂ and TiN, and 9 were too high. That misses our mark for the values. The other functionals erred alike. The cell's size and the search's limits explain a part. The rest, which wasn't tested, is probably that real samples are off stoichiometry, and diffuse by clusters of defects or along boundaries. So diffusion in a real film may be many decades faster. The barrier wasn't checked apart from the other terms. In tests, a final mesh 1.6 times as dense moved 9 barriers by 0.01 eV on average (0.4% of their size, and 0.03 eV at most), and 21 vacancies' formation energies by 0.03 eV on average (1.4% of their size, and 0.13 eV at most). Cells of twice the size moved 14 barriers by 0.09 eV on average (3.0% of their size, and 0.39 eV at most), and 12 vacancies' formation energies by 0.07 eV on average (2.3% of their size, and 0.29 eV at most). VASP in our DFT code's place moved 7 barriers by 0.01 eV on average (0.3% of their size, and 0.02 eV at most), and 4 vacancies' formation energies by 0.01 eV on average (0.3% of their size, and 0.02 eV at most). The search can miss a lower path or form. Of 53 routes that a test searched again, twice as hard and with other potentials, 4 ended with a saddle or a resting form over 0.1 eV lower, and 2 with one that much higher, by up to 23% of the barrier. Binding energies are less sure in proportion. The denser mesh moved 7 of them by 0.03 eV on average (9% of their size, and 0.06 eV at most), and the larger cells moved 10 by 0.04 eV (10%, and 0.14 eV at most).", "doubts": ["Some of these results are doubtful; see the notes after them."], "host": {"name": "IrAl", "structure": "CsCl type", "space_group": "Pm-3m (221)", "r²SCAN lattice constants, Å": [2.994, 2.994, 2.994], "r²SCAN bulk modulus, GPa": 250, "supercell": "108 sites, at least 12.7 Å from their images", "formation energy, eV per atom": {"r²SCAN": -1.04, "PBEsol": -0.93, "RPBE": -0.92, "optB86b-vdW": -0.93}, "r²SCAN mean Bader charges, e": {"Ir": -2.33, "Al": 2.33}}, "values": {"migration barrier, eV": {"r²SCAN": 3.3, "PBEsol": 3.15, "RPBE": 2.96, "optB86b-vdW": 3.04}, "vacancy's formation energy, eV": {"against pure Al": {"r²SCAN": 1.37, "PBEsol": 1.52, "RPBE": 1.24, "optB86b-vdW": 1.32}}, "binding energy of the lowest pair, eV": {"r²SCAN": -0.33, "PBEsol": -0.32, "RPBE": -0.34, "optB86b-vdW": -0.34}, "activation energy at a fixed concentration of vacancies, eV": {"r²SCAN": 3.62, "PBEsol": 3.48, "RPBE": 3.3, "optB86b-vdW": 3.38}, "r²SCAN binding energy of a pair 5.19 Å apart, eV": -0.38, "the path's highest hop that moves the guest": {"in which": "the guest moves 2.93 Å", "its top over the lowest pair, eV": {"r²SCAN": 3.3, "PBEsol": 3.32, "RPBE": 2.96, "optB86b-vdW": 3.1}}, "directions": "That barrier is for travel in all three dimensions.", "agreement": "r²SCAN, PBEsol, RPBE and optB86b-vdW put the migration barrier from 2.96 to 3.30 eV, a spread of 10% of r²SCAN's value."}, "rates": {"about": "Each is log₁₀ of a rate in s⁻¹, as ν exp(−E/kT) with that functional's energy. ν is 4 THz, the frequency in a sine-shaped well of the limiting hop's r²SCAN height, length and mass. That leaves out the entropy and the number of equivalent hops, which can add two or more decades, and an error of 0.1 eV is 0.75 decades at 400 °C.", "one pair's passages over the highest saddle": {"100 °C": {"r²SCAN": -31.9, "PBEsol": -30.0, "RPBE": -27.3, "optB86b-vdW": -28.5}, "400 °C": {"r²SCAN": -12.1, "PBEsol": -11.0, "RPBE": -9.5, "optB86b-vdW": -10.2}, "800 °C": {"r²SCAN": -2.9, "PBEsol": -2.2, "RPBE": -1.3, "optB86b-vdW": -1.7}}}, "the lowest form, in r²SCAN": {"form": "The guest is on a site of Al, 0.01 Å from its centre. Empty site: Al (4.2 Å from the guest).", "guest's nearest atoms' distances, Å": {"Ir": [2.67, 2.67, 2.68, 2.68, 2.68, 2.68, 2.68, 2.68], "Al": [2.91, 2.91, 2.94, 2.94, 2.95, 2.95]}, "guest's Bader charge, e": -0.23, "guest's Bader volume, Å³": 13.7, "guest's moment, μB": 0.0, "relaxation volume, Å³": -4.0, "atoms around the guest (x y z from it, Å)": "Ir 1.54 -1.53 1.55; Ir 1.54 1.54 1.55; Ir -1.55 1.53 1.56; Ir -1.55 -1.53 1.55; Ir 1.55 -1.53 -1.56; Ir -1.55 -1.54 -1.56; Ir 1.55 1.54 -1.56; Ir -1.55 1.54 -1.56; Al 0.02 -2.91 0.02; Al 0.02 2.91 0.02; Al -2.94 0.00 0.00; Al 2.94 0.00 0.06; Al 0.06 0.00 2.95; Al 0.00 0.00 -2.95"}, "the highest saddle, in r²SCAN": {"on a hop in which": "the guest moves 2.93 Å", "guest's nearest atoms' distances, Å": {"Ir": [2.4, 2.41, 2.49, 2.5]}, "guest's Bader charge, e": -0.13, "guest's Bader volume, Å³": 16.5, "guest's moment, μB": 0.0, "relaxation volume, Å³": 5.1, "atoms around the guest (x y z from it, Å)": "Ir 0.00 -1.76 1.62; Ir 0.00 1.79 1.61; Ir 0.00 -1.66 -1.85; Ir 0.00 1.69 -1.84; Al -1.44 0.02 2.80; Al 1.44 0.02 2.80; Al 1.46 -2.92 -0.13; Al -1.46 -2.92 -0.13; Al -1.46 2.95 -0.13; Al 1.46 2.95 -0.13; Al -1.48 0.02 -3.08; Al 1.48 0.02 -3.08"}, "path": {"about": "Energies here are r²SCAN's with the quicker settings, over form A, which is the lowest with the final ones. These hops can be repeated without end, and each round advances the guest by 2.12 Å along [1 0 -1] on average.", "forms": {"A": {"energy, eV": 0.0, "form": "The guest is on a site of Al, 0.01 Å from its centre. Empty site: Al (4.2 Å from the guest)."}, "B": {"energy, eV": 0.22, "form": "The guest is on a site of Al, 0.03 Å from its centre. Empty site: Al (3.0 Å from the guest)."}}, "hops": [{"from": "A", "to": "B", "in which": "an atom of Al moves 2.87 Å", "top, eV": 2.19}, {"from": "B", "to": "B", "in which": "the guest moves 2.93 Å", "top, eV": 3.23}, {"from": "B", "to": "A", "in which": "an atom of Al moves 2.87 Å", "top, eV": 2.19}]}, "notes_on_the_results": {"doubts": ["In r²SCAN this ideal crystal would gain by forming vacancies at any chemical potentials, so a real one probably differs from it, and nothing is given for an equilibrium.", "In r²SCAN the guest and a vacancy on the Al sites still repel by 0.38 eV when 5.19 Å apart. If that comes from the cell's size, that site's solution, binding and activation energies are off by up to as much."]}, "run_times": ["r²SCAN relaxation of the perfect supercell, in our DFT code (108 atoms): 48 s on 16 vCPUs (AMD EPYC).", "r²SCAN single points at the full cutoff, on the fine mesh with a search for lower electronic states, and on the coarse mesh, in our DFT code, 7 runs (107 to 108 atoms): 36 to 49 s each on one H100.", "single points in PBEsol, RPBE, optB86b-vdW, in our DFT code, 4 runs (107 to 108 atoms): 11 to 26 s each on one H100.", "relaxations of a reference crystal or molecule in each functional, in our DFT code, 8 runs (1 to 2 atoms): 6 to 14 s each on 8 vCPUs (AMD EPYC, Intel Xeon 6975P-C).", "a search for forms and paths with the learned potential PET-OMat-S 1.0, which only proposes structures (107 atoms): 279 s on 8 vCPUs (Intel Xeon).", "a stretch of the search for the lowest path, which is many r²SCAN relaxations and elastic bands, in our DFT code (107 atoms): 77 s on one H100.", "a search for single sites' forms with the learned potential PET-OMat-S 1.0, which only proposes structures, 2 runs (107 to 108 atoms): 34 to 178 s each on 4 vCPUs (Intel Xeon).", "r²SCAN relaxations of one site, in our DFT code, 2 runs (107 to 108 atoms): 55 to 69 s each on 8 vCPUs (AMD EPYC, AMD EPYC 9755)."]}